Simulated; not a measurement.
{"formula": "Hg6TiAs4Cl7", "space_group": "Pa-3", "property": "relaxed structure and formation energy", "method": {"name": "r²SCAN+rVV10", "program": "dft"}, "notes": ["A learned potential took the relaxation's first steps, and DFT finished it. No distortion of lower symmetry was looked for, except any that an order of spins or orbitals brings, so the crystal may be unstable against one.", "The values with spin–orbit coupling rest on a further run, with no atom moved and the spins started along c. All the others leave it out.", "The hull is built from a list of measured and predicted phases of these elements, in the same method. Most of those were relaxed by a learned potential and then loosely by DFT, which in a few left the potential's cell as it was.", "In our tests the cohesive energies of 22 transition metals missed by 0.4 eV per atom on average, and a compound carries its elements' errors in proportion.", "A label such as As1 counts that element's sites, in the structure's order.", "Our list of phases has no other structure of this formula, so none was compared.", "Without a U, the gap in r²SCAN+rVV10 of a compound with moments on an open d shell can be several times too narrow.", "r²SCAN+rVV10 can choose the wrong magnetic order, or give one to a crystal that really has none."], "caution": "Some of these results are doubtful; see the notes after them.", "values": {"formation_energy_eV_per_atom": -0.828, "energy_above_hull_meV_per_atom": 0, "cohesive_energy_eV_per_atom": 2.54, "band_gap_eV": 0.43, "gap_is_direct": false, "least_direct_gap_eV": 0.45, "density_g_per_cm3": 6.74, "volume_Å3_per_atom": 24.63, "magnetic_order": "antiferromagnetic", "kind_of_order_is_decided_in_this_method": true, "net_moment_μB_per_formula_unit": 0.0, "formation_energy_with_spin_orbit_eV_per_atom": -0.83, "band_gap_with_spin_orbit_eV": 0.43, "dimensions_of_bonding": 3, "is_polar": false, "nearest_neighbours_Å": {"As–As": 2.41, "Ti–Cl": 2.43, "Hg–As": 2.5, "As–Cl": 3.16}, "neighbours": {"Hg": "2 As at 2.50 Å (166° apart) and 4 Cl at 3.12 to 3.33 Å [1 more Cl at 3.41 Å]", "Ti": "6 Cl at 2.43 Å [TiCl₆ octahedron]", "As1": "1 As at 2.41 Å and 3 Hg at 2.50 Å", "As2": "1 As at 2.41 Å and 3 Hg at 2.50 Å", "Cl1": "2 As at 3.16 Å (180° apart)", "Cl2": "1 Ti at 2.43 Å and 3 Hg (1 at 3.12, 1 at 3.17 and 1 at 3.25 Å)"}, "shortest_distances_of_other_pairs_Å": {"Hg–Hg": 3.98}, "lowest_mixture_of_other_formulas": [{"formula": "Hg15As8Cl12", "space_group": "P2_1/c", "share_of_atoms": 0.347, "formation_energy_eV_per_atom": -0.526, "structure_is_from": "the Materials Project"}, {"formula": "Hg2As3Cl", "space_group": "C2/c", "share_of_atoms": 0.286, "formation_energy_eV_per_atom": -0.282, "structure_is_by_analogy": true}, {"formula": "TiCl4", "space_group": "C2/c", "share_of_atoms": 0.278, "formation_energy_eV_per_atom": -1.897, "structure_is_by_analogy": true}, {"formula": "Hg", "share_of_atoms": 0.089}], "energy_above_that_mixture_meV_per_atom": -38}, "structure": {"cell": {"a": 12.104}, "sites": [["Hg", "24d", 0.0474, 0.1847, 0.6984], ["Ti", "4a", 0, 0, 0], ["As", "8c", 0.2341, 0.2341, 0.2341], ["As", "8c", 0.3492, 0.3492, 0.3492], ["Cl", "4b", 0.5, 0.5, 0.5], ["Cl", "24d", 0.04, 0.5478, 0.3089]], "relaxed_in": "r²SCAN+rVV10", "before_relaxation": {"source": "a calculated one from the Materials Project", "space_group": "Pa-3", "cell": {"a": 12.538}, "sites": [["Hg", "24d", 0.0467, 0.1882, 0.6956], ["Ti", "4a", 0, 0, 0], ["As", "8c", 0.2338, 0.2338, 0.2338], ["As", "8c", 0.3497, 0.3497, 0.3497], ["Cl", "4b", 0.5, 0.5, 0.5], ["Cl", "24d", 0.0368, 0.5443, 0.3184]]}}, "notes_on_the_results": {"notes": ["Through its 2 As and 4 Cl, Hg shares faces with 2 Hg, an edge with 1 Ti, and corners with 9 Hg (Hg–As/Cl–Hg 89 to 180°) and 1 Ti. Through its 6 Cl, Ti shares edges with 6 Hg, and corners with 6 Hg.", "The formation energy is relative to solid Hg, ω-Ti (lower in r²SCAN+rVV10 than its usual form), grey As and Cl₂ molecules.", "The TiCl₄ in the mixture lies 12 meV per atom below a measured form, which is in space group P2_1/c (COD 2201249).", "The relaxed crystal is itself among the listed phases, one from the Materials Project, and the Materials Project or the COD lists a sample in its space group.", "In its magnetic order, a distortion shifts atoms by up to 0.02 Å, which is averaged out in the structure that is given.", "The band gap is indirect, from a point near k = (0.29, 0, 0.28) to a point near k = (0.22, 0.05, 0.19). At their nearest, the two edges' k-points lie 0.17 Å⁻¹ apart. The least direct gap lies at a point near k = (0.25, 0.25, 0). Here k is in the reciprocal axes of the conventional cell.", "Spin–orbit coupling changes the gap by at most a third, and on average narrows the direct gaps by under a third of the least one, so the bands are taken not to be inverted by it. Its band edges weren't searched for again with spin–orbit coupling, so its gap with that may be too wide."], "on_the_method": {"known_error": "On compounds with a large volume per atom in our tests, it missed measured formation enthalpies by 0.06 eV per atom and volumes by 1.7% on average. Its competing phases and elements may have used any of our builds. Put on one zero, their energies agreed within 0.13 meV per atom in nine of ten, but about one magnetic run in fifty ended in another state."}}, "run_times": {"relaxation_and_ground_state": ["The learned potential PET-MAD, first guess at the structure, which DFT may not use (72 atoms): 15 s on 4 vCPUs (AMD EPYC).", "r²SCAN+rVV10 single point, 7 runs: from 30 s (72 atoms, 2×2×2 k-mesh, light settings) to 4.5 min (144 atoms, 4 k-points, spin-polarised, light settings) on 16 vCPUs (Intel Xeon), summing to 14 min.", "r²SCAN+rVV10 relaxation, 6 runs (spin-polarised): from 95 s (72 atoms, 3×3×3 k-mesh, 2 steps) to 20 min (144 atoms, 8 k-points, 5 steps) on 16 vCPUs (Intel Xeon), summing to 41 min.", "r²SCAN+rVV10 relaxation (144 atoms, 16 k-points, spin-polarised, 2 steps): 12 min on 32 vCPUs (Intel Xeon).", "r²SCAN+rVV10 single point with band energies, 4 runs (72 atoms, spin-polarised): from 5.3 min (8 k-points, bands at 18 k-points) to 23 min (32 k-points, bands at 57 k-points) on 16 vCPUs (Intel Xeon), summing to 47 min.", "r²SCAN+rVV10+SOC single point with band energies (72 atoms, 8 k-points, bands at 18 k-points): 19 min on 16 vCPUs (Intel Xeon).", "Together these used 39 vCPU-hours."]}}